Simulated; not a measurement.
{"formula": "La2Ni3IrSi4", "space_group": "P4mm", "property": "plasma frequency and Fermi velocity", "method": {"name": "r²SCAN", "program": "The DFT code and BoltzTraP2 26.3.1", "known_error": "In our tests on 28 metals, its plasma frequencies missed the measured ones by 13% in the median and were mostly too high, most of all in the magnets Fe and FeSn, at 1.7 and 2.6 times the measured."}, "notes": ["BoltzTraP2 interpolated the bands from 780 irreducible k-points. The sums over the Fermi surface are at 300 K, without spin–orbit coupling. The plasma frequency is Drude's, unscreened. All electrons are taken to have one mean free path λ, which isn't calculated. Correlations that make electrons heavier are left out."], "structure": {"cell": {"a": 4.144, "c": 9.66}, "sites": [["La", "1a", 0, 0, 0], ["La", "1b", 0.5, 0.5, 0.4965], ["Ni", "1a", 0, 0, 0.6196], ["Ni", "2c", 0.5, 0, 0.2482], ["Ir", "1b", 0.5, 0.5, 0.8714], ["Si", "1a", 0, 0, 0.3665], ["Si", "1b", 0.5, 0.5, 0.1293], ["Si", "2c", 0.5, 0, 0.7383]], "relaxed_in": "r²SCAN", "starting_structure": "a calculated one, made by putting other elements into a structure from the Materials Project or the Crystallography Open Database and relaxing it with the learned potential PET-OMat"}, "values": {"plasma_frequency_eV": 4.04, "rms_fermi_velocity_1e5_m_per_s": 4.29, "resistivity_times_mean_free_path_1e-16_ohm_m2": 13.6, "lowest_plasma_frequency_eV": 2.3, "highest_plasma_frequency_eV": 4.67, "resistivity_times_mean_free_path_along_best_axis_1e-16_ohm_m2": 10.1, "resistivity_times_mean_free_path_along_worst_axis_1e-16_ohm_m2": 42.7}, "ground_state": {"method": "r²SCAN", "program": "dft", "energy_above_hull_meV_per_atom": 33, "magnetic_order": "none"}, "notes_on_the_results": {"notes": ["The plasma frequency is 4.67 eV in the ab plane and 2.30 along c, with a root mean square of 4.04. On their own k-mesh, these sums have 0.56 states per eV and atom at the Fermi level.", "The resistivity times λ is 10.1 × 10⁻¹⁶ Ω m² in the ab plane and 42.7 along c, with a harmonic mean of 13.6.", "The remaining notes are on the crystal's structure and ground state.", "The crystal lies 33 meV per atom above another structure of this formula, one from Alexandria in space group P-4m2."]}, "run_times": {"this_property": ["r²SCAN single point with band energies (10 atoms, 256 k-points, bands at 56 k-points): 18 s on 4 vCPUs (AMD EPYC).", "r²SCAN single point with band energies, 6 runs (10 atoms, 256 k-points): from 11 s (bands at 126 k-points) to 42 s (bands at 320 k-points) on 16 vCPUs, summing to 2.5 min.", "BoltzTraP2, band interpolation and Boltzmann transport, 4 runs (10 atoms, 8 bands): from 4 s (126 irreducible k-points) to 7 s (780 irreducible k-points) on 4 vCPUs (AMD EPYC), summing to 22 s.", "Together these used 43 vCPU-minutes."]}}